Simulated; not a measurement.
{"formula": "YTi(PO4)2", "space_group": "C2", "property": "orbital make-up of the electronic states", "method": {"name": "r²SCAN+U (U = 1.4 eV on Ti), with Löwdin's projections of the states", "program": "our DFT code", "known_error": "In our tests on eleven compounds of Cr to Ni, VASP's U, which acts on other orbitals than our DFT code's, gave the d states 1 to 9 points more of the valence edge, in one made the lowest empty state another band's, and moved the d states' centre up by up to 0.4 eV and the anion's p down by up to 0.6 in the five where those were compared, while another choice of orbitals often changes a share by 10 to 60% of itself."}, "notes": ["Our DFT code projects the states on free atoms' orbitals, made orthogonal by Löwdin's method, and our own script averages over energy, so counts and shares are approximate.", "A shell's centre is the mean energy of the middle 80% of its filled states, over all its element's atoms, and its marks are the means around their 10% and 90% points. Its count includes its share of the bonds, so a formally empty shell has one too.", "What a shell has below the lowest energy that is counted, as in the 2s bands of N, O and F, is left out, so its count can be short.", "Energies are from the valence-band top, and states are counted down to −12 eV. A shell may have gaps between its marks, so its centre is a mean and needn't be a level. Weight in a distant band can pull a mark far out, and the centre too.", "The U lowers the filled states of the shell that it acts on and raises the empty ones, so these figures depend on its size.", "The shares of the highest filled and the lowest empty state are means over any states that are degenerate with them. Those within 0.3 eV can differ, since a flatter band nearby can outweigh that state.", "The rest of the states lies in shells that aren't named, such as most elements' outer s, or in no orbital, as between the atoms. Most metals' empty p shells aren't projected on, so their neighbours' counts and shares take in part of that weight.", "The d shell of Y is wide enough to take in part of the neighbours' states, so its weight in the filled states can be too high.", "The remaining notes are on the crystal's structure and ground state.", "r²SCAN+U can choose the wrong magnetic order, or give one to a crystal that really has none.", "A U can give moments to a compound with one d electron that really has none, as it does the metal SrVO₃, and VO₂, whose ions really pair."], "caution": "The crystal's structure or ground state is in some doubt; see the notes after the results.", "values": {"filled_shells": {"Y 4d": {"electrons_per_atom": 1.0, "centre_eV": -5.57, "lower_mark_eV": -8.4, "upper_mark_eV": -3.2}, "Ti 3d": {"electrons_per_atom": 2.1, "centre_eV": -3.06, "lower_mark_eV": -8.1, "upper_mark_eV": -0.1}, "P 3p": {"electrons_per_atom": 1.0, "centre_eV": -7.26, "lower_mark_eV": -8.0, "upper_mark_eV": -5.1}, "O 2p": {"electrons_per_atom": 5.0, "centre_eV": -4.95, "lower_mark_eV": -8.2, "upper_mark_eV": -2.8}}, "shares_within_0.3_eV_of_the_valence_band_top_percent": {"Ti 3d": 87, "O 2p": 10, "P 3p": 1, "Y 4d": 1, "the rest": 2}, "shares_within_0.3_eV_of_the_conduction_band_bottom_percent": {"Ti 3d": 87, "O 2p": 9, "P 3p": 1, "Y 4d": 1, "the rest": 3}, "shares_of_the_highest_filled_state_percent": {"Ti 3d": 84, "O 2p": 13, "the rest": 2}, "shares_of_the_lowest_empty_state_percent": {"Ti 3d": 87, "O 2p": 6, "P 3p": 3, "the rest": 4}, "other_spins_edge_below_the_valence_band_top_eV": 2.23, "other_spins_edge_above_the_conduction_band_bottom_eV": 0.62, "top_and_bottom_have_opposite_spins": false}, "structure": {"cell": {"a": 7.818, "b": 5.245, "c": 7.04, "beta": 92.36}, "sites": [["Y", "2a", 0, 0, 0], ["Ti", "2b", 0, 0.9534, 0.5], ["P", "4c", 0.1362, 0.4493, 0.2628], ["O", "4c", 0.0068, 0.2262, 0.2809], ["O", "4c", 0.0451, 0.7112, 0.2566], ["O", "4c", 0.2206, 0.3978, 0.0741], ["O", "4c", 0.2424, 0.9406, 0.5633]], "relaxed_in": "r²SCAN+U (U = 1.4 eV on Ti)", "starting_structure": "a calculated one from the Alexandria database"}, "ground_state": {"method": "r²SCAN+U", "program": "our DFT code", "energy_above_hull_meV_per_atom": 44, "magnetic_order": "ferromagnetic", "kind_of_order_is_decided_in_this_method": false}, "notes_on_the_results": {"notes": ["The remaining notes are on the crystal's structure and ground state.", "The crystal's relaxation moved far from the starting structure.", "The magnetic order is undecided, since the lowest states are too close to rank with confidence.", "The gap depends on the order: in r²SCAN+U and on the same k-points, another state, with opposed spins and no net moment, has a gap that is 0.15 eV wider.", "The electrons with a U may settle in several states, and this is the lowest that a search found in this cell."]}, "run_times": {"this_property": ["Our DFT code, r²SCAN+U single point with density of states (12 atoms, 144 k-points, 1,352-point k-mesh for the density of states, spin-polarised): 69 s on 16 vCPUs (AMD EPYC)."]}}